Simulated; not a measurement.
{"formula": "Ba2Zn2In", "space_group": "Immm", "property": "Bader charges", "method": {"name": "r²SCAN, with Bader's analysis of the density", "program": "our DFT code", "known_error": "In our tests on over 100 crystals, our DFT code's and VASP's mean charges of an element differed by 0.01 e in the median, and by about 0.3 e at most, in perchlorates, where our DFT code's match a calculation with all the electrons."}, "notes": ["A Bader charge is not an oxidation state: in a salt it's usually smaller, and in an alloy it also counts how the atoms share the space.", "Our own script averages the atoms' charges, and gives any maximum of the density on a bond between two like atoms of a non-metal or metalloid to those atoms.", "Electrons between the atoms, as in an electride, count as an atom's unless the density has a maximum there."], "structure": {"cell": {"a": 4.681, "b": 6.505, "c": 10.41}, "sites": [["Ba", "4i", 0, 0, 0.3182], ["Zn", "4g", 0, 0.2222, 0], ["In", "2b", 0, 0.5, 0.5]], "relaxed_in": "r²SCAN", "starting_structure": "a calculated one from the Alexandria database"}, "values": {"mean_charges_e": {"Ba": 1.09, "Zn": -0.66, "In": -0.87}, "mean_basin_volumes_Å3": {"Ba": 32.2, "Zn": 28.3, "In": 37.4}}, "ground_state": {"method": "r²SCAN", "program": "our DFT code", "energy_above_hull_meV_per_atom": 42, "magnetic_order": "none"}, "run_times": {"this_property": ["Our DFT code, r²SCAN single point with Bader charges (5 atoms, 576 k-points): 21 s on 4 vCPUs (AMD EPYC)."]}}